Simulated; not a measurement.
{"formula": "C2HCuN4O2", "space_group": "P2_12_12_1", "property": "refractive index and optical absorption", "method": {"name": "r²SCAN+rVV10 by independent particles, moved to HSE06's gap, without excitons, local fields, phonons or spin–orbit coupling", "program": "dft", "known_error": "In our tests on 54 crystals with direct gaps over 1.2 eV, it missed the refractive index measured below the gap by 3% on average, while Abbe numbers were about a quarter too high, and absorption near the edge was often only half the measured."}, "notes": ["The onsets share the error of HSE06's gap. In our tests on 80 compounds of Cu or Ag, HSE06 missed the measured gap by 0.35 eV on average, and was usually too narrow.", "The remaining notes are on the crystal's structure and ground state.", "r²SCAN+rVV10 puts Cu's and Ag's filled d levels too high, so such a compound's gap is typically 0.6 to 1.1 eV too narrow, and can close."], "caution": "The crystal's structure or ground state is in some doubt; see the notes after the results.", "values": {"refractive_index_at_long_wavelengths": 2.13, "electronic_permittivity": 4.55, "refractive_index_at_589_nm": 3.36, "refractive_index_at_589_nm_by_polarisation": {"along a": 2.96, "along b": 3.28, "along c": 3.82}, "birefringence_at_long_wavelengths": 0.286, "birefringence_at_589_nm": 0.862, "abbe_number": null, "onset_of_direct_absorption_at_1_per_μm_eV": 2.01, "onset_above_band_gap_eV": 0.09, "onset_of_direct_absorption_at_10_per_μm_eV": 2.12, "direct_absorption_at_589_nm_per_μm": 8.5, "efficiency_of_an_ideal_solar_cell_0.5_μm_thick_by_direct_absorption_percent": 21.0}, "structure": {"cell": {"a": 4.809, "b": 9.229, "c": 10.337}, "sites": [["Cu", "4a", 0.1647, 0.1456, 0.4148], ["C", "4a", 0.0488, 0.3941, 0.2431], ["C", "4a", 0.2192, 1.0009, 0.6661], ["O", "4a", 0.0461, 0.3109, 0.7733], ["O", "4a", 0.1356, 0.4173, 0.9581], ["N", "4a", 0.0003, 0.4042, 0.8572], ["N", "4a", -0.0126, 0.8286, 0.1423], ["N", "4a", 0.1308, 0.0022, 0.2757], ["N", "4a", 0.2004, 0.8968, 0.0826], ["H", "4a", 0.205, 0.3615, 0.1744]], "relaxed_in": "r²SCAN+rVV10", "starting_structure": "a measured one from the Crystallography Open Database"}, "ground_state": {"method": "r²SCAN+rVV10", "program": "dft", "energy_above_hull_meV_per_atom": 504, "magnetic_order": "none"}, "notes_on_the_results": {"notes": ["Every transition is moved up by 1.01 eV, which makes the least direct gap 2.01 eV, as in HSE06. The band gap in HSE06 is 1.92 eV, and without phonons nothing is absorbed between the two.", "The transition across r²SCAN+rVV10's least direct gap, at Γ, is weak: its Kane energy 2|p|²/m is 0.08 eV, as a mean over polarisations (0.00 along a, 0.00 along b and 0.23 along c). No transition at that point up to 3.0 eV higher has a mean Kane energy of 1 eV.", "Some polarisation reaches 1 per μm at 2.01 eV, and at 2.10 eV all of them do, a spread of 0.09 eV. By axis, it is first reached at 2.05 eV along a, 2.10 eV along b and 2.01 eV along c.", "Up to 9 eV, the mean ε₂, smoothed by 0.1 eV, has 5 peaks, of which the lowest in energy and the most prominent are 7.7 at 2.3 eV, 4.0 at 5.5 eV, 2.8 at 6.1 eV and 2.4 at 7.6 eV.", "Light of 589 nm lies above the direct gap, so the index there is the real part of a complex one, which we haven't tested and which can change fast with the wavelength. The mean index doesn't rise from 656 nm to 486, where it is 2.69 and 2.02, so it has no Abbe number.", "Sunlight (AM1.5G) offers 16.5 mA/cm² above the band gap of 1.92 eV, of which a film 500 nm thick on a mirror, with no reflection at its front, absorbs 14.1 by direct transitions. With only the radiative loss of a perfect absorber with that gap, a film's efficiency would be 21.0%. That is as uncertain as the absorption near the edge.", "The shift exceeds the gap that it corrects, so the strength of the absorption near the edge is uncertain. Local fields, which are strong in a molecule or a molecular ion, would lower the index most along its bonds, and can halve the birefringence, though they hardly changed a carbonate's.", "The remaining notes are on the crystal's structure and ground state.", "Its volume ends 5% smaller than in the measured structure from which it began."]}, "run_times": {"this_property": ["HSE06 single point with band energies (40 atoms, 32 k-points, bands at 2 k-points): 44 s on 32 vCPUs (AMD EPYC).", "r²SCAN+rVV10 single point with independent-particle optics (40 atoms, 72 k-points, 226 bands, k·p interpolation between the k-points): 61 s on 16 vCPUs (AMD EPYC).", "r²SCAN+rVV10 single point with independent-particle optics (40 atoms, 72 k-points, 1 k-point for the optics, 50 empty bands): 53 s on 16 vCPUs (AMD EPYC).", "Together these used 54 vCPU-minutes."]}}